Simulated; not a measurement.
{"formula": "Ag2BeGeO4", "space_group": "I-4", "property": "Seebeck coefficient against doping and temperature", "of": {"carriers": "holes"}, "method": {"name": "Boltzmann equation at a constant relaxation time, on r²SCAN's bands with spin–orbit coupling", "program": "The DFT code and BoltzTraP2 26.3.1"}, "notes": ["BoltzTraP2 interpolated the bands from 221 k-points that symmetry leaves distinct, and misses further points near the edges by about 1 meV.", "Each mass is that of one parabolic band with as many holes and the same conductivity or Seebeck coefficient. Those are of the holes alone, and count the undoped crystal's own among them.", "The values without an axis are for grains of all orientations side by side.", "While one sign of carrier conducts, the coefficient depends on how the relaxation time changes with energy, and not on its length. The second set of values has scattering in proportion to the density of states, which in doped crystals missed measurements by more, nearly always falling short, and sometimes had the wrong sign.", "Doping only moves the Fermi level in the static crystal's bands, which is crude at 10²¹ per cm³. Phonon drag and polarons are left out, and whether the crystal can be so doped or so heated isn't calculated.", "The remaining notes are on the crystal's structure and ground state.", "r²SCAN puts Cu's and Ag's filled d levels too high, so such a compound's gap is typically 0.8 to 1.5 eV too narrow, and can close."], "caution": "Some of these results are doubtful; see the notes after them.", "structure": {"cell": {"a": 4.955, "c": 7.67}, "sites": [["Ag", "2a", 0, 0, 0], ["Ag", "2c", 0, 0.5, 0.25], ["Be", "2b", 0, 0, 0.5], ["Ge", "2d", 0, 0.5, 0.75], ["O", "8g", 0.134, 0.2408, 0.6194]], "relaxed_in": "r²SCAN", "starting_structure": "a calculated one from the Alexandria database"}, "values": {"net_doping_per_cm3": [1e+18, 1e+19, 1e+20, 1e+21], "seebeck_coefficient_microvolt_per_K": {"300 K": [786, 587, 389, 194], "600 K": [842, 648, 450, 252], "900 K": [-308, 592, 478, 280]}, "seebeck_coefficient_with_scattering_by_density_of_states_microvolt_per_K": {"300 K": [750, 552, 354, 161], "600 K": [267, 611, 420, 222], "900 K": [-556, -600, 338, 259]}, "seebeck_coefficient_by_axis_microvolt_per_K": {"a": {"300 K": [784, 586, 387, 192], "600 K": [840, 645, 447, 249], "900 K": [-227, 611, 476, 278]}, "c": {"300 K": [832, 634, 436, 244], "600 K": [871, 701, 503, 304], "900 K": [-534, 374, 516, 321]}}, "conductivity_over_relaxation_time_1e18_per_ohm_m_s": {"300 K": [0.0073, 0.073, 0.72, 6.9], "600 K": [0.0054, 0.054, 0.54, 5.2], "900 K": [0.025, 0.044, 0.41, 4.0]}, "conductivity_over_relaxation_time_by_axis_1e18_per_ohm_m_s": {"a": {"300 K": [0.011, 0.11, 1.0, 10], "600 K": [0.0077, 0.077, 0.76, 7.3], "900 K": [0.028, 0.061, 0.58, 5.5]}, "c": {"300 K": [0.00074, 0.0074, 0.074, 0.78], "600 K": [0.00086, 0.0085, 0.085, 0.86], "900 K": [0.02, 0.011, 0.082, 0.81]}}, "undoped_seebeck_coefficient_microvolt_per_K": {"600 K": -688, "900 K": -469}, "undoped_seebeck_coefficient_with_scattering_by_density_of_states_microvolt_per_K": {"600 K": -768, "900 K": -491}, "undoped_seebeck_coefficient_by_axis_microvolt_per_K": {"a": {"600 K": -642, "900 K": -443}, "c": {"600 K": -796, "900 K": -527}}, "undoped_conductivity_over_relaxation_time_1e18_per_ohm_m_s": {"600 K": 0.0011, "900 K": 0.046}, "undoped_conductivity_over_relaxation_time_by_axis_1e18_per_ohm_m_s": {"a": {"600 K": 0.0011, "900 K": 0.048}, "c": {"600 K": 0.00095, "900 K": 0.042}}, "undoped_carriers_of_each_sign_per_cm3": {"600 K": 1.2e+16, "900 K": 5.8e+17}, "fermi_level_below_the_valence_band_top_eV": {"300 K": [-0.18, -0.12, -0.06, 0.01], "600 K": [-0.41, -0.29, -0.17, -0.05], "900 K": [-0.64, -0.48, -0.3, -0.12]}, "conductivity_mass_in_electron_masses": {"300 K": [3.9, 3.9, 3.9, 4.1], "600 K": [5.2, 5.2, 5.2, 5.5], "900 K": [6.8, 6.8, 6.9, 7.1]}, "seebeck_mass_in_electron_masses": {"300 K": [9.6, 9.6, 9.5, 9.1], "600 K": [7.7, 7.7, 7.7, 7.4], "900 K": [6.4, 6.4, 6.4, 6.3]}, "highest_power_factor_over_relaxation_time_1e10_W_per_m_K2_s": {"300 K": 26, "600 K": 33, "900 K": 31}, "doping_at_that_power_factor_per_cm3": {"300 K": 1e+21, "600 K": 1e+21, "900 K": 1e+21}, "seebeck_coefficient_at_that_power_factor_microvolt_per_K": {"300 K": 194, "600 K": 252, "900 K": 280}, "gap_of_these_bands_eV": 1.0}, "ground_state": {"method": "r²SCAN", "program": "dft", "energy_above_hull_meV_per_atom": 19, "magnetic_order": "none"}, "notes_on_the_results": {"notes": ["The undoped crystal's own electrons and holes change the coefficient by 10 μV/K or more up to 10¹⁹ per cm³ at 900 K, and the second set's often at heavier doping and lower temperature too. Those values, of which some even have their sign reversed, hang on the gap, and on giving electrons and holes the same relaxation time. r²SCAN usually makes a gap too narrow. HSE06 gives these bands a gap of 2.16 eV.", "The bands have a gap of 1.00 eV, against a gap of 1.04 eV without spin–orbit coupling.", "Within 0.3 eV of their top, the valence bands have maxima at the zone-boundary point k = (0.5, 0, 0.5) (2 valleys, with one spin), at the zone-boundary point k = (0.5, 0, 0.5) (4 valleys, with one spin, 0.01 eV lower), at a point near k = (0.08, 0.55, 0.01) (4 valleys, with one spin, 0.15 eV lower) and at the zone-boundary point k = (0.5, 0, 0.5) (4 valleys, with one spin, 0.20 eV lower). Here k is in the reciprocal axes of the conventional cell. Valleys with a barrier of under 15 meV between them count as one. Where the coupling parts the spins, a valley that is named for a point may lie beside it.", "The undoped values hang on the gap, and the coefficient above all on the assumption that electrons and holes have the same relaxation time. At 600 K they hold only for a perfect crystal, since a real one's defects can outnumber so few carriers. At 600 K the coefficient can be tens of μV/K off, since the sums count no state over 18 kT from the Fermi level. At 300 K the gap is too wide for the sums to give them.", "The highest power factor is sought among the dopings of 10¹⁷ to 10²¹ per cm³ that give the coefficient the carriers' own sign, and leave the Fermi level within 0.5 eV of the gap. At 300, 600 and 900 K it is still rising at one of those limits."], "on_the_method": {"known_error": "In our only tests with gaps over 1 eV in r²SCAN, on three oxides and TiCoSb, whose gaps reach 2.2 eV, it fell short of all 14 measured coefficients, typically by a third."}}, "run_times": {"this_property": ["r²SCAN+SOC single point with band energies, 2 runs (8 atoms, 5×5×5 k-mesh): 14 s (bands at 67 k-points) and 17 s (bands at 173 k-points) on 16 vCPUs (AMD EPYC).", "r²SCAN+SOC single point with band energies (8 atoms, 5×5×5 k-mesh, bands at 21 k-points): 22 s on 4 vCPUs (AMD EPYC).", "BoltzTraP2, band interpolation and Boltzmann transport (8 atoms, 12 bands, 221 irreducible k-points): 8 s on 4 vCPUs (AMD EPYC).", "BoltzTraP2, band interpolation and search for valleys (8 atoms, 12 bands, 221 irreducible k-points): 3 s on 4 vCPUs (AMD EPYC).", "Together these used 10 vCPU-minutes."]}}